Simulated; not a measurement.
{"formula": "SrAu4Ga4", "space_group": "P4_2/nmc", "property": "electric field gradients and quadrupole couplings", "method": {"name": "r²SCAN", "program": "dft", "known_error": "These runs use's own PAW data, which differ from the ground state's."}, "notes": ["The gradients are for atoms at rest. Vzz is the tensor's principal value of largest size. A coupling is the size of eQVzz/h, for the isotope's tabulated quadrupole moment Q (Stone, IAEA, INDC(NDS)-0833, 2021).", "Spin–orbit coupling is left out, which can move the gradients at and beside Au. In our tests it moved some heavy elements' by next to nothing, and Bi's in Bi₂Se₃ by over half."], "caution": "Some of these results are doubtful; see the notes after them.", "values": {"sites": {"Sr": {"Vzz_1e21_V_per_m2": -4.17, "asymmetry": 0.0, "isotope": "87Sr", "quadrupole_coupling_size_MHz": 30.8, "highest_NQR_line_MHz": 5.13}, "Au": {"Vzz_1e21_V_per_m2": -11.7, "asymmetry": 0.28, "Vzz_axis": "at 47° to its shortest bond (to Ga)", "isotope": "197Au", "quadrupole_coupling_size_MHz": 154, "highest_NQR_line_MHz": 78.2}, "Ga": {"Vzz_1e21_V_per_m2": 2.16, "asymmetry": 0.38, "isotope": "69Ga", "quadrupole_coupling_size_MHz": 8.94, "highest_NQR_line_MHz": 4.58}}}, "structure": {"origin_choice": 2, "cell": {"a": 6.438, "c": 8.779}, "sites": [["Sr", "2a", 0.75, 0.25, 0.75], ["Au", "8g", 0.25, 0.0346, 0.5699], ["Ga", "8g", 0.25, 0.0203, 0.8656]], "relaxed_in": "r²SCAN", "starting_structure": "a calculated one from the Alexandria database"}, "ground_state": {"method": "r²SCAN", "program": "dft", "energy_above_hull_meV_per_atom": 30, "magnetic_order": "none"}, "notes_on_the_results": {"notes": ["By Löwdin's projections in the DFT code, Au's d orbitals hold 9.59 electrons, and dxy + dx²−y² − (dxz + dyz)/2 − dz² is +0.07, with z along the axis of Vzz. These counts move charge from anions to cations, so they compare only between sites with like neighbours, and to about 0.03 electron. A positive imbalance makes Vzz more positive, but uneven p orbitals, which aren't counted, often outweigh it.", "The gradient at Au is less sure than the known error says. Those of linear gold(I) were 11 to 38% too small, and those of square-planar gold(III) up to 1.9 mm/s off, most of all where the measured one is near zero.", "At Sr and Ga, a coarser mesh of k-points may change the gradient by up to a quarter, or by 0.04 × 10²¹ V/m² where it is small."]}, "run_times": {"this_property": ["r²SCAN single point with electric field gradients (18 atoms, 490 k-points): 60 s on 4 vCPUs (Intel Xeon).", "r²SCAN single point with electric field gradients on a coarser k-mesh as a check (18 atoms, 256 k-points): 51 s on 4 vCPUs (Intel Xeon).", "r²SCAN single point (18 atoms, 256 k-points): 27 s on 16 vCPUs (Intel Xeon).", "Together these used 15 vCPU-minutes."]}}